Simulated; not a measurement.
{"formula": "CaNi2O4", "space_group": "P2/c", "property": "Bader charges", "method": {"name": "r²SCAN+U (U = 2.4 eV on Ni), with Bader's analysis of the density", "program": "our DFT code", "known_error": "In our tests on over 100 crystals, our DFT code's and VASP's mean charges of an element differed by 0.01 e in the median, and by about 0.3 e at most, in perchlorates, where our DFT code's match a calculation with all the electrons."}, "notes": ["Sites are numbered by element in the order of the structure's list, and are given only where an element's atoms differ by 0.05 e or more.", "A Bader charge is not an oxidation state: in a salt it's usually smaller, and in an alloy it also counts how the atoms share the space.", "Our own script averages the atoms' charges, and gives any maximum of the density on a bond between two like atoms of a non-metal or metalloid to those atoms.", "The remaining notes are on the crystal's structure and ground state.", "In our tests on oxides, the gap in r²SCAN with a U missed measured ones by 0.5 eV on average, and was about as often too wide as too narrow.", "r²SCAN+U can choose the wrong magnetic order, or give one to a crystal that really has none."], "caution": "The crystal's structure or ground state is in some doubt; see the notes after the results.", "values": {"mean_charges_e": {"Ca": 1.61, "Ni": 1.43, "O": -1.12}, "charges_of_unlike_sites_e": {"O1": -1.15, "O2": -1.09, "O3": -1.07, "O4": -1.16}, "mean_basin_volumes_Å3": {"Ca": 12.4, "Ni": 7.5, "O": 12.7}}, "structure": {"cell": {"a": 5.842, "b": 4.942, "c": 11.935, "beta": 114.83}, "sites": [["Ca", "2e", 0, 0.1369, 0.25], ["Ca", "2f", 0.5, 0.5272, 0.25], ["Ni", "2a", 0, 0, 0], ["Ni", "2d", 0.5, 0, 0], ["Ni", "4g", 0.2418, 0.4961, 0.9916], ["O", "4g", 0.116, 0.3224, 0.0986], ["O", "4g", 0.1959, 0.1733, 0.9038], ["O", "4g", 0.3029, 0.1838, 0.586], ["O", "4g", 0.3862, 0.328, 0.3969]], "relaxed_in": "r²SCAN+U (U = 2.4 eV on Ni)", "starting_structure": "a calculated one from the Materials Project"}, "ground_state": {"method": "r²SCAN+U", "program": "our DFT code", "energy_above_hull_meV_per_atom": 7, "magnetic_order": "ferrimagnetic", "kind_of_order_is_decided_in_this_method": false}, "notes_on_the_results": {"notes": ["The remaining notes are on the crystal's structure and ground state.", "The magnetic order is undecided, since the lowest states are too close to rank with confidence."]}, "run_times": {"this_property": ["Our DFT code, r²SCAN+U single point with Bader charges (28 atoms, 128 k-points, spin-polarised): 74 s on 16 vCPUs (AMD EPYC)."]}}